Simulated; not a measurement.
{"formula": "UN", "space_group": "Fm-3m", "property": "relaxed structure and ground state", "method": {"name": "PBEsol", "program": "dft", "in_general": "The crystal is relaxed with density functional theory in a plane-wave PAW code, using PBEsol, a GGA functional, with spin. DFT starts from a learned potential's guess (PET-MAD or PET-OMat) where that lies near the starting structure, and from the starting structure too where the guess goes far. A few collinear magnetic orders are tried wherever a moment survives, and the relaxation keeps the starting symmetry unless such an order lowers it. All this is at 0 K, for perfectly ordered crystals, without zero-point energy, spin–orbit coupling, a Hubbard U or long-range dispersion forces.", "caveats": ["The moments on uranium are the spins alone, without the orbital moment, which opposes the spin and is usually as large or larger. The real moments on uranium, and their order, may be quite different, and in many such metals they vanish.", "Spin–orbit coupling, which is left out, splits the 5f bands of uranium, and DFT can miss strong correlation in them, so the real states at the Fermi level may be quite different."]}, "notes": ["The moments on uranium are the spins alone, without the orbital moment, which opposes the spin and is usually as large or larger. The real moments on uranium, and their order, may be quite different, and in many such metals they vanish.", "Uranium has no stable isotope, so this crystal is radioactive."], "caution": "Some of these results are doubtful; see the notes after them.", "structure": {"cell": {"a": 4.811}, "sites": [["U", "4a", 0, 0, 0], ["N", "4b", 0.5, 0.5, 0.5]], "relaxed_in": "PBEsol", "starting_structure": "a measured one from the Crystallography Open Database", "before_relaxation": {"space_group": "Fm-3m", "cell": {"a": 4.89}, "sites": [["U", "4a", 0, 0, 0], ["N", "4b", 0.5, 0.5, 0.5]]}}, "values": {"volume_Å3_per_atom": 13.92, "density_g_per_cm3": 15.03, "formation_energy_eV_per_atom": -1.341, "band_gap_eV": 0.0, "magnetic_order": "ferromagnetic", "net_spin_moment_μB_per_formula_unit": 1.1, "largest_atomic_spin_moment_μB": 0.89}, "measured": ["Measured at an unlisted temperature: a = 4.890 Å (Monatshefte für Chemie 110, 1109, 1979; COD 1537957). The relaxed volume is 4.8% smaller."], "notes_on_the_results": {"notes": ["Relaxed UN: space group Fm-3m, 2 atoms in the primitive cell, 13.92 Å³ per atom, 15.03 g/cm³", "Neighbours: U has 6 N at 2.41 Å and 12 U at 3.40 Å [UN₆ octahedron]. N has 6 U at 2.41 Å.", "Formation energy: −1.341 eV per atom, from α-U (space group Cmcm) and N₂ molecules.", "Magnetism: ferromagnetic, with a net moment of 1.10 μB per formula unit (μ₀M = 0.459 T). The pairs that N bridges at over 140° are U–N–U at 4.81 Å (180°). The moments within atomic spheres, whose radii are about 0.4 of each atom's shortest bond and so grow with it, are U 0.89, N −0.05 μB.", "This is the lowest state found from 15 collinear starts. On the structure relaxed from parallel spins, rougher runs with fewer k-points give the states these energies in meV per U, by the share of U–U pairs that are opposed: parallel, 0; 1/3 at 3.40 Å and 1/3 at 4.81 Å, +19.0; 1/4 at 3.40 Å and half at 4.81 Å, +21; 2/3 at 3.40 Å and none at 4.81 Å (0.7 μB on U), +34; half at 3.40 Å and all at 4.81 Å, +40. With each relaxed and with the full k-points, the best other state of short period lies 32 meV per U higher. An order that turns over less often, as with two layers up and two down, or unevenly, as with one spin in four, lies closer to parallel spins, at +16.6 meV per U with the full k-points, but isn't counted as the best other state. At least one more order whose period is longer than the shortest in its direction lies closer too, and isn't counted either. The list leaves out further states, from +54 up.", "The fillings of the 5f orbitals in these states weren't compared, so some of the difference between them may not be a coupling of the spins. A test from parallel spins can end in the filling that they have here, and so can't rule that out.", "Band gap (PBEsol): none, so it is a metal. The density of states at the Fermi level, averaged over about 0.1 eV, is 2.04 per eV per atom. Its spin polarisation is 65%, in favour of the majority spin. Spin–orbit coupling, which is left out, splits the 5f bands of uranium, and DFT can miss strong correlation in them, so the real states at the Fermi level may be quite different."]}, "run_times": {"this_calculation": ["PBEsol single point, 18 runs: from 1 s (2 atoms, 7×7×7 k-mesh, spin-polarised) to 8 s (8 atoms, 432 k-points, spin-polarised, light settings) on 4 vCPUs (AMD EPYC), summing to 56 s.", "PBEsol single point, 2 runs (8 atoms, 2,000 k-points, spin-polarised): 21 to 47 s each on 16 vCPUs.", "PBEsol relaxation, 4 runs (spin-polarised): from 8 s (2 atoms, 15×15×15 k-mesh, 4 steps) to 28 s (8 atoms, 324 k-points, 6 steps) on 4 vCPUs (AMD EPYC), summing to 66 s.", "PBEsol relaxation, 2 runs (spin-polarised): 36 s (8 atoms, 432 k-points, 6 steps) and 40 s (4 atoms, 3,872 k-points, 4 steps) on 16 vCPUs.", "PBEsol single point with band energies (2 atoms, 20×20×20 k-mesh, bands at 232 k-points, spin-polarised): 6 s on 4 vCPUs (AMD EPYC).", "Together these used 47 vCPU-minutes."]}}